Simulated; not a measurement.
{"formula": "C5H7ClN2NiO4", "space_group": "Pna2_1", "property": "Bader charges", "method": {"name": "r²SCAN+rVV10, with Bader's analysis of the density", "program": "our DFT code", "known_error": "In our tests on over 100 crystals, our DFT code's and VASP's mean charges of an element differed by 0.01 e in the median, and by about 0.3 e at most, in perchlorates, where our DFT code's match a calculation with all the electrons."}, "notes": ["Sites are numbered by element in the order of the structure's list, and are given only where an element's atoms differ by 0.05 e or more.", "A Bader charge is not an oxidation state: in a salt it's usually smaller, and in an alloy it also counts how the atoms share the space.", "Our own script averages the atoms' charges, and gives any maximum of the density on a bond between two like atoms of a non-metal or metalloid to those atoms.", "The remaining notes are on the crystal's structure and ground state.", "Without a U, the gap in r²SCAN+rVV10 of a compound with moments on an open d shell can be several times too narrow.", "r²SCAN+rVV10 can choose the wrong magnetic order, or give one to a crystal that really has none."], "caution": "The crystal's structure or ground state is in some doubt; see the notes after the results.", "structure": {"cell": {"a": 10.628, "b": 11.567, "c": 6.827}, "sites": [["Ni", "4a", 0.2187, 0.1897, -0.0009], ["C", "4a", 0.0645, 0.8244, 0.4447], ["C", "4a", 0.1235, 0.3914, 0.7592], ["C", "4a", 0.1406, 0.4979, 0.6701], ["C", "4a", 0.1508, 0.9956, 0.256], ["C", "4a", 0.1682, 0.8895, 0.345], ["O", "4a", 0.0434, 0.1324, 0.9364], ["O", "4a", 0.0954, 0.731, 0.526], ["O", "4a", 0.0956, 0.7184, 1.0032], ["O", "4a", 0.2337, 0.5902, 0.2494], ["N", "4a", 0.2194, 0.3374, 0.8438], ["N", "4a", 0.2463, 0.0485, 0.1662], ["H", "4a", 0.0215, 0.7105, 0.9203], ["H", "4a", 0.033, 0.3489, 0.7605], ["H", "4a", 0.0597, 0.0371, 0.2548], ["H", "4a", 0.0639, 0.5436, 0.6002], ["H", "4a", 0.1612, 0.7512, 0.9197], ["H", "4a", 0.176, 0.6259, 0.1541], ["H", "4a", 0.214, 0.5081, 0.2587], ["Cl", "4a", 0.1679, 0.3132, 0.2809]], "relaxed_in": "r²SCAN+rVV10", "starting_structure": "a measured one from the Crystallography Open Database"}, "values": {"mean_charges_e": {"Ni": 1.31, "C": 0.81, "O": -1.24, "N": -1.3, "H": 0.41, "Cl": -0.71}, "charges_of_unlike_sites_e": {"C1": 1.78, "C2": 0.58, "C3": 0.55, "C4": 0.59, "C5": 0.55, "H1": 0.61, "H2": 0.14, "H3": 0.15, "H4": 0.14, "H5": 0.61, "H6": 0.64, "H7": 0.61}, "mean_basin_volumes_Å3": {"Ni": 9.0, "C": 8.6, "O": 17.0, "N": 12.3, "H": 3.6, "Cl": 31.7}}, "ground_state": {"method": "r²SCAN+rVV10", "program": "our DFT code", "energy_above_hull_meV_per_atom": 172, "magnetic_order": "ferrimagnetic", "kind_of_order_is_decided_in_this_method": false}, "notes_on_the_results": {"notes": ["The basins leave out 4% of the cell, where the density is under 0.001 electrons per bohr³.", "The remaining notes are on the crystal's structure and ground state.", "The magnetic order is undecided, since the lowest states are too close to rank with confidence.", "The gap depends on the order: in r²SCAN+rVV10 and on the same k-points, another state, with opposed spins and no net moment, has a gap that is 0.09 eV wider."]}, "run_times": {"this_property": ["Our DFT code, r²SCAN+rVV10 single point with Bader charges (80 atoms, 54 k-points, spin-polarised): 6.5 min on 16 vCPUs (AMD EPYC)."]}}